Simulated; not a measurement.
{"formula": "Hf4TiRu5", "space_group": "P4/mmm", "property": "plasma frequency and Fermi velocity", "method": {"name": "r²SCAN", "program": "The DFT code and BoltzTraP2 26.3.1", "known_error": "In our tests on 28 metals, its plasma frequencies missed the measured ones by 13% in the median and were mostly too high, most of all in the magnets Fe and FeSn, at 1.7 and 2.6 times the measured."}, "notes": ["BoltzTraP2 interpolated the bands from 5580 irreducible k-points. The sums over the Fermi surface are at 300 K, without spin–orbit coupling. The plasma frequency is Drude's, unscreened. All electrons are taken to have one mean free path λ, which isn't calculated. Correlations that make electrons heavier are left out."], "structure": {"cell": {"a": 3.2, "c": 16.004}, "sites": [["Hf", "2g", 0, 0, 0.1952], ["Hf", "2g", 0, 0, 0.3983], ["Ti", "1a", 0, 0, 0], ["Ru", "1d", 0.5, 0.5, 0.5], ["Ru", "2h", 0.5, 0.5, 0.0937], ["Ru", "2h", 0.5, 0.5, 0.297]], "relaxed_in": "r²SCAN", "starting_structure": "a calculated one from the Alexandria database"}, "values": {"plasma_frequency_eV": 4.04, "rms_fermi_velocity_1e5_m_per_s": 7.37, "resistivity_times_mean_free_path_1e-16_ohm_m2": 22.8, "lowest_plasma_frequency_eV": 3.8, "highest_plasma_frequency_eV": 4.16, "resistivity_times_mean_free_path_along_best_axis_1e-16_ohm_m2": 21.6, "resistivity_times_mean_free_path_along_worst_axis_1e-16_ohm_m2": 25.8}, "ground_state": {"method": "r²SCAN", "program": "dft", "energy_above_hull_meV_per_atom": 19, "magnetic_order": "none"}, "notes_on_the_results": {"notes": ["The plasma frequency is 4.16 eV in the ab plane and 3.80 along c, with a root mean square of 4.04. On their own k-mesh, these sums have 0.19 states per eV and atom at the Fermi level.", "The resistivity times λ is 21.6 × 10⁻¹⁶ Ω m² in the ab plane and 25.8 along c, with a harmonic mean of 22.8."]}, "run_times": {"this_property": ["r²SCAN single point with band energies (10 atoms, 288 k-points, bands at 57 k-points): 21 s on 4 vCPUs (Intel Xeon).", "r²SCAN single point with band energies, 15 runs (10 atoms, 288 k-points): from 9 s (bands at 144 k-points) to 37 s (bands at 1,116 k-points) on 16 vCPUs (AMD EPYC), summing to 6.3 min.", "BoltzTraP2, band interpolation and Boltzmann transport, 5 runs (10 atoms, 10 bands): from 8 s (57 irreducible k-points) to 37 s (1,995 irreducible k-points) on 4 vCPUs (AMD EPYC), summing to 77 s.", "BoltzTraP2, band interpolation and Boltzmann transport (10 atoms, 10 bands, 5,580 irreducible k-points): 2.6 min on 32 vCPUs (Intel Xeon).", "Together these used 3.2 vCPU-hours."]}}